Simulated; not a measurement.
{"formula": "MgZn7Se8", "space_group": "F-43m", "property": "a dopant's or impurity's charge states, levels and formation energy", "of": {"defect": "Sc on Mg's site"}, "series": ["Guests on Mg's site in MgZn7Se8 (F-43m)", "Sc on Mg's site in different crystals"], "results": {"r²SCAN": {"method": {"name": "r²SCAN supercell at one k-point, searched from several starting structures in PBEsol, corrected for its size, and set against HSE06's band edges, with the energies of the states that are stable or nearly so from a larger supercell of 128 atoms", "program": "VASP 6.6.1 for the supercells and the alignment of the band edges, and our DFT code for the host's permittivities, gap in HSE06 and competing phases, with our own scripts for the search, the relaxations and the size correction", "known_error": "As it's run here, 16 levels of single donors were 0.12 eV from measured ones on average, or 39% of their mean depth. It gave no value for 4 more, which may be the harder ones. The tests of the method as it's run here weren't blind: the calculation, and our rules for which values count, were refined after results on those cases had been seen, though nothing was fitted to them. With earlier builds and no larger supercell, a blind test missed our pass mark on 20 donors, whose depths were 0.15 eV from measured ones on average (75% of the mean depth). Formation energies were checked only for 8 interstitial 3d metals in Si, and were 0.43 eV (16%) from measured ones on average, and mostly too low.", "formation_energies": "They are VASP's, all lowered by 0.03 eV, which is our DFT code's difference from it on single points at a charge of +1, each with its own elements. That is because VASP's PAW files here are lighter."}, "values": {"host_band_gap_in_HSE06_eV": 2.5, "stable_charges": [1, 0], "further_charges_may_be_stable": true, "transition_levels": [{"charges": "+1/0", "rests_on": "the carrier's orbital in the distorted cell without it, which avoids self-interaction", "above_valence_band_eV": 2.42, "below_conduction_band_eV": 0.08, "kind": "electron localised at the defect"}], "formation_energy_with_fermi_level_at_valence_band_top_eV": {"+1": -0.77, "0": 1.65, "-1": 4.88}, "formation_energy_with_fermi_level_in_mid_gap_eV": 0.48, "growth_for_these_energies": {"favours_the_defect": "most", "chemical_potentials_from_elements_at_0_K_eV": {"Sc": -2.4, "Mg": -1.24}, "in_equilibrium_with": ["the phases into which the crystal would decompose, in its place", "elemental Zn", "solid ZnSe from the Materials Project", "solid MgSe from the Materials Project", "solid MgSc₂Se₄ from the Materials Project"]}, "unpaired_electrons": {"+1": 0, "0": 1}}, "bader_charges": {"method": "Bader's partition of r²SCAN's density in our DFT code, on VASP's structures and spins, in units of e. They are usually much smaller than formal charges.", "by_the_cell's_charge": {"+1": {"guest": 1.79, "atom_that_it_replaces": 1.64, "nearest_neighbours": [{"element": "Se", "count": 4, "mean_charge": -0.98, "in_the_perfect_crystal": -1.04}]}}}, "second_code": {"method": "Our DFT code repeated the stable states in r²SCAN as single points on VASP's structures and spins, with its own PAW files and its own energies of the elements. It then searched each for a lower electronic state, with the spin free and the atoms held. The structures, the band edges, any change in a larger supercell and any hydrogen-like estimate are taken from the first calculation, so those aren't checked. For a localised carrier only the closed shell at its structure was repeated, since its energy is taken from that.", "levels_above_valence_band": {"(+1/0)": {"VASP_eV": 2.42, "dft_eV": 2.4, "difference_as_percent_of_the_gap": -0.6}}, "formation_energy_from_the_elements_in_mid_gap": {"VASP_eV": -0.65, "dft_eV": -0.68, "difference_as_percent": -4.6}, "search_by_charge": {"+1": "It found no state more than 0.05 eV lower."}}}, "HSE06": {"method": {"name": "HSE06 supercell at one k-point, with the atoms relaxed from where r²SCAN left them after a search in PBEsol, and corrected for its size, with r²SCAN's changes of energy in a larger supercell of 128 atoms", "program": "Our DFT code, after the semilocal runs in VASP 6.6.1, with our own scripts for the search, the relaxations and the size correction", "known_error": "As it's run here, 19 levels of single donors were 0.10 eV from measured ones on average, or 32% of their mean depth. It gave no value for 1 more, which may be the harder ones. The tests of the method as it's run here weren't blind: the calculation, and our rules for which values count, were refined after results on those cases had been seen, though nothing was fitted to them. With an earlier build of VASP, no larger supercell and the atoms held, a blind test missed our pass mark on 20 donors, whose depths were 0.13 eV from measured ones on average (59% of the mean depth)."}, "values": {"host_band_gap_eV": 2.5, "stable_charges": [1, 0], "further_charges_may_be_stable": true, "transition_levels": [{"charges": "+1/0", "rests_on": "a hydrogen-like model with r²SCAN's band mass", "above_valence_band_eV": 2.47, "below_conduction_band_eV": 0.02, "kind": "shallow donor"}]}}, "DD-RSH-CAM": {"method": {"name": "DD-RSH-CAM supercell at one k-point, with the atoms relaxed from where r²SCAN left them after a search in PBEsol, and corrected for its size, with r²SCAN's changes of energy in a larger supercell of 128 atoms", "program": "Our DFT code, after the semilocal runs in VASP 6.6.1, with our own scripts for the search, the relaxations and the size correction", "known_error": "As it's run here, 20 levels of single donors were 0.15 eV from measured ones on average, or 50% of their mean depth, and mostly too deep. The tests of the method as it's run here weren't blind: the calculation, and our rules for which values count, were refined after results on those cases had been seen, though nothing was fitted to them. With an earlier build of VASP, no larger supercell and the atoms held, a blind test missed our pass mark on 17 donors, whose depths were 0.19 eV from measured ones on average (79% of the mean depth)."}, "values": {"host_band_gap_eV": 3.2, "stable_charges": [1, 0], "further_charges_may_be_stable": true, "transition_levels": [{"charges": "+1/0", "above_valence_band_eV": 3.03, "below_conduction_band_eV": 0.17}], "capture_of_a_carrier": {"charge_before": 0, "captures": "hole", "zero_phonon_line_eV": 3.03, "relaxation_energy_eV": 0.3, "mean_phonon_energy_meV": 26, "huang_rhys_factor": 11.3, "classical_barrier_to_nonradiative_capture_eV": 6.28, "emission_peak_if_radiative_eV": 2.73, "emission_width_at_300_K_eV": 0.3}}}}, "agreement": "The functionals r²SCAN, HSE06 and DD-RSH-CAM agree that this defect can turn positive (a donor level), and that it is stable at a charge of +1 and 0. A level counts here however deep it is, and needn't dope the crystal. Further charges may be stable in each. The one level that can be compared is (+1/0): r²SCAN, HSE06 and DD-RSH-CAM put it 97%, 99% and 95% of the way up their gaps, and differ by 4% of the gap. In HSE06 it is taken as shallow, with a hydrogen-like model's depth. These results aren't independent: the hybrids start from r²SCAN's structures and spins, or from each other's, and try no other charge, and r²SCAN takes HSE06's band edges.", "formation_energy_from_the_elements_in_mid_gap": {"about": "The guest comes from its element at 0 K, and any atom that it replaces returns to its own, so no compound limits their chemical potentials. The Fermi level is in the middle of HSE06's gap, and each method has its own lowest charge there. The elements have r²SCAN's structures and magnetic orders in each method, but for weak moments and moves worth under 0.05 eV, and any change that r²SCAN found in a larger supercell is added in each. Unless it's noted otherwise, the r²SCAN and rev-vdW-DF2 values are VASP's, shifted by our DFT code's difference from it on single points in r²SCAN. The HSE06 value comes from the same code and supercells as its levels, with no dispersion forces. The rev-vdW-DF2 value comes from single points in VASP on r²SCAN's structures and spins, at each charge within 0.5 eV of the lowest in r²SCAN. HSE06's and rev-vdW-DF2's formation energies haven't been checked against measurements. HSE06's value rests on elemental Sc, and a hybrid is poorly suited to a metal with partly filled d bands.", "r²SCAN": {"program": "VASP, shifted towards our DFT code", "charge": 1, "energy_eV": -0.68}, "HSE06": {"program": "our DFT code", "charge": 1, "energy_eV": -0.79, "by_charge_with_fermi_level_at_valence_band_top_eV": {"+1": -2.03}}, "rev-vdW-DF2": {"program": "VASP, shifted towards our DFT code", "charge": 1, "energy_eV": -0.51}, "agreement": {"on_the_sign": "they agree", "spread_eV": 0.28, "spread_as_percent_of_the_mean_size": 42}}, "explaining_quantities": {"about": "These are for the first supercell, and the charges that came out stable, except those whose energy is only an estimate. Each functional relaxes from the last one's structure, and stops once it's predicted to gain under 8 meV more (16 in r²SCAN, after its first step), so distances may be a few hundredths of an Å off its own minimum, or still the last one's. One k-point can split bonds that should be equal, by as much as 6% for a soft centre in a narrow gap, and so a splitting of that size doesn't show a real distortion. A guest's move off its site may be false too. Orbitals are Kohn–Sham ones at the supercell's one k-point, which misses the band edges, and count from that functional's own valence-band top with no correction for the cell's charge, so they aren't transition levels. The nearest atoms needn't all be bonded.", "host_band_edges_on_r²SCAN's_structure_with_the_mean_potentials_aligned": {"r²SCAN": {"valence_band_top_eV": 0.0, "conduction_band_bottom_eV": 1.95}, "HSE06": {"valence_band_top_eV": -0.34, "conduction_band_bottom_eV": 2.16}}, "host_static_permittivity_in_r²SCAN_principal_values": [9.2, 9.2, 9.2], "r²SCAN": {"moments_and_shares": "within VASP's atomic spheres", "nearest_atoms_of_the_replaced_atom_Å": {"Se": [2.52, 2.52, 2.52, 2.52]}, "by_charge": {"+1": {"nearest_atoms_Å": {"Se": [2.58, 2.58, 2.58, 2.58]}, "guest_off_its_site_Å": 0.02, "largest_move_of_a_host_atom_Å": 0.07, "the_cell's_moment_μB": 0, "highest_filled_orbital": {"eV": -0.19, "percent_on_the_guest": 1}, "lowest_empty_orbital": {"eV": 2.43, "percent_on_the_guest": 85}}, "0": {"nearest_atoms_Å": {"Se": [2.62, 2.62, 2.62, 2.62]}, "guest_off_its_site_Å": 0.01, "largest_move_of_a_host_atom_Å": 0.1, "percent_of_the_trapped_carrier_on_the_guest": 87}}}, "HSE06": {"moments_and_shares": "Hirshfeld's and Voronoi's, in our DFT code", "nearest_atoms_of_the_replaced_atom_Å": {"Se": [2.52, 2.52, 2.52, 2.52]}, "by_charge": {"+1": {"nearest_atoms_Å": {"Se": [2.56, 2.56, 2.56, 2.56]}, "guest_off_its_site_Å": 0.03, "largest_move_of_a_host_atom_Å": 0.06, "the_cell's_moment_μB": 0, "highest_filled_orbital": {"eV": -0.22, "percent_on_the_guest": 1}, "lowest_empty_orbital": {"eV": 3.21, "percent_on_the_guest": 66}}}}, "DD-RSH-CAM": {"moments_and_shares": "Hirshfeld's and Voronoi's, in our DFT code", "nearest_atoms_of_the_replaced_atom_Å": {"Se": [2.51, 2.51, 2.51, 2.51]}, "by_charge": {"+1": {"nearest_atoms_Å": {"Se": [2.54, 2.55, 2.55, 2.55]}, "guest_off_its_site_Å": 0.02, "largest_move_of_a_host_atom_Å": 0.06, "the_cell's_moment_μB": 0, "highest_filled_orbital": {"eV": -0.22, "percent_on_the_guest": 1}, "lowest_empty_orbital": {"eV": 3.96, "percent_on_the_guest": 20}}, "0": {"nearest_atoms_Å": {"Se": [2.61, 2.61, 2.61, 2.61]}, "guest_off_its_site_Å": 0.01, "largest_move_of_a_host_atom_Å": 0.11, "the_cell's_moment_μB": 1, "moment_on_the_guest_μB": 0.77, "highest_filled_orbital": {"eV": 2.56, "percent_on_the_guest": 74}, "lowest_empty_orbital": {"eV": 4.03, "percent_on_the_guest": 1}}}}}, "structure": {"host": {"relaxed_in": "r²SCAN", "relaxed_by": "our DFT code", "cell": {"a": 11.404}, "sites": [["Mg", "4a", 0, 0, 0], ["Zn", "4b", 0.5, 0.5, 0.5], ["Zn", "24g", 0.0001, 0.25, 0.25], ["Se", "16e", 0.128, 0.128, 0.128], ["Se", "16e", 0.6251, 0.6251, 0.6251]], "starting_structure": "an ordered model of a disordered alloy, made by putting other elements into a structure from the Materials Project or the Crystallography Open Database and relaxing it with the learned potential PET-OMat"}, "defect_in_r²SCAN": {"supercell_vectors_Å": [[0.0, 11.404, 0.0], [-11.404, 0.0, 0.0], [0.0, 0.0, 11.404]], "the_16_nearest_atoms_from_the_guest_by_charge_Å": {"+1": [["Se", 1.48, 1.48, 1.51], ["Se", 1.48, -1.51, -1.48], ["Se", -1.49, -1.49, 1.49], ["Se", -1.51, 1.48, -1.48], ["Zn", 2.88, 2.87, -0.01], ["Zn", 0.02, 2.87, -2.88], ["Zn", 2.88, 0.01, -2.88], ["Zn", 2.87, -0.05, 2.9], ["Zn", -0.06, 2.87, 2.91], ["Zn", -2.91, -0.05, -2.87], ["Zn", 2.87, -2.91, 0.05], ["Zn", -0.05, -2.91, -2.87], ["Zn", -2.91, 2.87, 0.05], ["Zn", 0.02, -2.9, 2.9], ["Zn", -2.9, -2.9, -0.02], ["Zn", -2.9, 0.02, 2.9]], "0": [["Se", 1.51, 1.51, 1.52], ["Se", -1.52, 1.5, -1.51], ["Se", 1.5, -1.53, -1.51], ["Se", -1.52, -1.52, 1.51], ["Zn", -0.01, 2.86, -2.87], ["Zn", 2.87, 2.86, 0.01], ["Zn", 2.87, -0.02, -2.87], ["Zn", 0.0, 2.86, 2.88], ["Zn", 2.87, -0.01, 2.88], ["Zn", -2.89, 2.86, 0.0], ["Zn", -2.88, -0.01, -2.87], ["Zn", 2.87, -2.89, 0.0], ["Zn", -2.88, -0.01, 2.88], ["Zn", -0.01, -2.89, 2.87], ["Zn", 0.0, -2.89, -2.87], ["Zn", -2.88, -2.89, 0.0]]}}}, "notes": {"on all the methods": ["Charges from +1 to −1 were calculated, in a supercell of 64 atoms whose images lie 11.4 Å apart. There, at one mean-value k-point, away from Γ, VASP relaxed 16 defect structures with PBEsol, and then, with r²SCAN, the best at each charge that the defect held. A relaxation stops, often at its first step in the second functional, once it is predicted to gain under 4 meV more in the first or 8 meV in the second (16 after its first step), and that gain is counted. One that runs out of steps may have up to 50 meV left. The size correction (after Kumagai and Oba) uses a static permittivity of 9.2. Of the structures in PBEsol, 4 began from random distortions, at a charge of +1. Where PBEsol left other forms near the best there, the lowest few were relaxed in r²SCAN too. Last, two in PBEsol began from the best structure of a nearby charge. That stage found no clearly lower state that is counted.", "Only the nearest neighbours are listed, so longer bonds may be left out.", "Every value leaves out spin–orbit coupling, which in r²SCAN narrows the host's gap by 0.12 eV (6%).", "The host was relaxed with its symmetry kept. On a coarser k-mesh that both codes took, VASP's gap with the supercell's PAW files differs from our DFT code's in HSE06 by −0.019 eV (−0.7%), and in DD-RSH-CAM by −0.023 eV (−0.7%).", "DD-RSH-CAM's share of exact exchange comes from the electronic permittivity in r²SCAN, and wasn't made self-consistent. Fitted to the screening in the random-phase approximation on r²SCAN's bands, its inverse range is 1.22 Å⁻¹.", "The search can still miss a lower structure. In 91 settled defects of a random sample, twelve further random starting structures at each charge that they held lowered the least energy at some Fermi level by over 0.1 eV in 11, in r²SCAN's first supercell. The median of those falls was 0.4 eV (17% of the gap), and the largest 1.9 eV. Counting unstable charges too, 27 of 424 states fell by over 0.1 eV. This record's values include no such further random structures.", "To scale any error here, 0.1 eV is 4% of this crystal's gap in HSE06. The tests and other runs of ours that the methods' notes cite mostly used earlier builds of the programs."], "on r²SCAN": ["Aligned by the mean electrostatic potential, HSE06's valence-band top lies 0.34 eV below r²SCAN's, and its conduction-band bottom 0.20 eV above r²SCAN's, whose gap is 1.95 eV with the supercell's settings. Unless it is said below, a deep level stays put while those edges move, so its depth changes by that edge's shift.", "With r²SCAN, VASP also relaxed the states that are stable or nearly so in a larger supercell, of 128 atoms whose images lie 16.1 Å apart, and corrected them likewise. That changed their energies by +0.02 eV at +1 and −0.04 eV at 0 with the electron trapped. The results include those changes, while the structures are the first cell's. Any other charge takes the change of the nearest one that was repeated without a trapped carrier. Counting from the valence-band top, the first cell alone gave (+1/0) at 2.47 eV.", "At the level (+1/0) the electron is localised on a single Sc (one with 4 Se neighbours). Its energy is taken from the orbital that it fills, in the distorted cell with that orbital empty, since r²SCAN would spread it out, and moves with the conduction-band bottom from r²SCAN to HSE06. It isn't known whether the defect can turn negative, since no starting structure put a second electron into the first one's distortion.", "At a charge of +1, it has 4 Se at 2.58 Å, where Mg had 4 Se at 2.53 Å. At a charge of 0 the defect has the localised electron. 87% of its orbital is on one Sc. The Sc's 4 bonds to Se, of 2.58 Å, lengthen by 0.04 Å.", "At a charge of −1 it or the atoms near it can rearrange, but the best such structure that was found misses being stable by 0.74 eV where it comes nearest: it has 4 Se at 2.59 to 2.75 Å and 2 Zn at 2.97 to 3.11 Å, where Mg had 4 Se at 2.53 Å, and lies 0.3 Å off the site, and 2 Zn atoms have moved 0.8 to 1.0 Å towards the defect's site.", "These energies put the crystal 8 meV per atom above its competing phases of other formulas, which is within the functional's error, so it is taken as level with them, which narrows the chemical potentials' range or fixes them.", "Where Sc has a partly filled d or f shell, its levels are less sure, since r²SCAN misplaces such a shell. At a charge of −1 the extra electrons spread widely from each of the search's usual starting structures that settled in PBEsol, whose conduction band lies too low. So three distorted starting structures were relaxed again at a k-point where that band lies 0.82 eV higher. The lowest structure that kept those electrons localised was relaxed in r²SCAN at the usual k-point, and kept them there too.", "These further numbers aren't settled. The distortion that traps the electron costs 0.25 eV, so that its light would peak at 2.16 eV.", "With the Fermi level less than 0.77 eV above the valence-band top its energy is below zero, so it would form until it had pushed the Fermi level back.", "HSE06 often makes so wide a gap too narrow, by a few tenths of an eV or, in the widest, by over 2 eV, so levels may lie further from one edge or both than is given, and one just inside the true gap may be missed. The edges' error also passes into the formation energies of charged states, and of those with a shallow or localised carrier.", "The chemical potentials rest on energies at 0 K in r²SCAN, by our DFT code, of the elements, the host and any competing phases, each relaxed within its symmetry and searched for lower magnetic states in small cells. Those phases were picked from lists of known and predicted crystals by earlier calculations and learned potentials' estimates, so one may have been missed. Unmeasured cells that seem to be only the host with a little of the guest weren't counted."], "on HSE06": ["Our DFT code then relaxed the perfect cell and three of the defect's structures in HSE06, on the same lattice. The perfect cell's atoms hardly moved. The valence-band top and the gap of 2.50 eV are HSE06's by our DFT code for the crystal's own cell, whose atoms were relaxed likewise, but on a k-mesh and with its symmetry kept. That hardly changed the gap.", "At each structure's end our DFT code searched for a lower electronic state, with the net spin free. The atoms were held in that search, so it can miss a state that is lower only once they have moved. For the states that count it found none more than 0.03 eV lower.", "With r²SCAN, VASP also relaxed the states that are stable or nearly so in a larger supercell, of 128 atoms whose images lie 16.1 Å apart, and corrected them likewise. That changed their energies by +0.02 eV at +1 and −0.04 eV at 0. HSE06 wasn't run in that cell, and its energies at those charges are given the same changes. Any other charge takes the change of the nearest one that was repeated without a trapped carrier. Where its own electron is spread and not trapped, that state takes the change of the one without it.", "As the Fermi level rises through the gap, the defect's charge goes from +1 to 0. (+1/0) is shallow: no deeper state of its electron was found, and a hydrogen-like model with a calculated band mass of 0.14 free-electron masses binds it by roughly 0.023 eV. No negative state was found to be stable in the gap (but no starting structure put a second electron into the first one's distortion).", "Counting from the valence-band top, the study from r²SCAN's energies, in the same gap, has (+1/0) at 2.41 eV. That study's energy at a charge of 0 isn't plain r²SCAN's, whose self-interaction tends to spread a carrier. The trapped electron's energy is taken from its orbital, as calculated in the same structure without that carrier.", "At a charge of +1, it has 4 Se at 2.56 Å, where Mg had 4 Se at 2.53 Å.", "The defect's own relaxation in HSE06 gained 0.03 eV at +1, 0.01 eV at 0 and 0.04 eV at −1.", "Where Sc has a partly filled d or f shell, its levels are less sure, since its starting structures and spins come from semilocal functionals, and a hybrid too can misplace such a shell. At a charge of −1 the extra electrons spread widely from each of the search's usual starting structures that settled in PBEsol, whose conduction band lies too low. So three distorted starting structures were relaxed again at a k-point where that band lies 0.82 eV higher. The lowest structure that kept those electrons localised was relaxed in r²SCAN at the usual k-point, and kept them there too.", "A shallow level's depth isn't the hybrid's own, since the model takes the mass and permittivity that the study in r²SCAN used. HSE06 often makes so wide a gap too narrow, by a few tenths of an eV or, in the widest, by over 2 eV, so levels may lie further from one edge or both than is given, and one just inside the true gap may be missed."], "on DD-RSH-CAM": ["Our DFT code then relaxed the perfect cell and three of the defect's structures in DD-RSH-CAM, on the same lattice. The perfect cell's atoms moved by up to 0.01 Å, which gained 0.02 eV, and the defect's structures were given the same moves beforehand. The valence-band top and the gap of 3.20 eV are DD-RSH-CAM's by our DFT code for the crystal's own cell, whose atoms were relaxed likewise, but on a k-mesh and with its symmetry kept. That hardly changed the gap. DD-RSH-CAM's share of exact exchange falls from 100% at short range to 16% at long range, which is the inverse of the crystal's electronic permittivity, and is half way between at 0.4 Å.", "At each structure's end our DFT code searched for a lower electronic state, with the net spin free. The atoms were held in that search, so it can miss a state that is lower only once they have moved. For the states that count it found none more than 0.03 eV lower.", "With r²SCAN, VASP also relaxed the states that are stable or nearly so in a larger supercell, of 128 atoms whose images lie 16.1 Å apart, and corrected them likewise. That changed their energies by +0.02 eV at +1 and −0.04 eV at 0. DD-RSH-CAM wasn't run in that cell, and its energies at those charges are given the same changes. Any other charge takes the change of the nearest one that was repeated without a trapped carrier. Where its own electron is spread and not trapped, that state takes the change of the one without it.", "As the Fermi level rises through the gap, the defect's charge goes from +1 to 0. (+1/0) lies 3.03 eV above the valence-band top and 0.17 eV below the conduction-band bottom. No negative state was found to be stable in the gap (but no starting structure put a second electron into the first one's distortion).", "Counting from the valence-band top, the study from r²SCAN's energies, in HSE06's gap of 2.5 eV, has (+1/0) at 2.41 eV. That puts (+1/0) 0.08 eV below HSE06's conduction-band bottom. That study's energy at a charge of 0 isn't plain r²SCAN's, whose self-interaction tends to spread a carrier. The trapped electron's energy is taken from its orbital, as calculated in the same structure without that carrier.", "At a charge of +1, it has 4 Se at 2.55 Å, where Mg had 4 Se at 2.52 Å. At a charge of 0, with one unpaired electron and 77% of the atoms' spin on one Sc, it has 4 Se at 2.61 Å, where Mg had 4 Se at 2.52 Å.", "At a charge of −1 it can rearrange, but the best such structure that was found misses being stable by 0.50 eV where it comes nearest: it has 4 Se at 2.56 to 2.71 Å and 1 Zn at 3.02 Å, where Mg had 4 Se at 2.52 Å, and lies 0.3 Å off the site, and 2 Zn atoms have moved 0.8 to 0.9 Å towards the defect's site.", "The defect's own relaxation in DD-RSH-CAM gained 0.02 eV at +1, 0.01 eV at 0 and 0.08 eV at −1.", "At a charge of 0 the defect can capture a hole from the valence-band top, which frees 3.03 eV. The atoms then move, by 1.7 amu^½ Å in mass-weighted distance, and give 0.30 eV to phonons, so the emission peaks at 2.73 eV. Of that relaxation, 0.10 eV is the correction for the cell's size, mostly for the ions' polarisation beyond it. The motion and its forces are only those within the cell. By the forces that set off that motion, the phonons' mean energy is 26 meV, and so the Huang–Rhys factor is 11. That makes the band 0.21 eV wide at half its height in the cold, and 0.30 eV at 300 K. The two states' parabolas cross 6.3 eV up, which is the classical barrier to capture without light. Any error in DD-RSH-CAM's gap passes into these energies. Stiff modes rule the phonons' mean energy, so the Huang–Rhys factor is a lower bound. This hybrid's light, as it's calculated here, wasn't checked against measurement.", "Where Sc has a partly filled d or f shell, its levels are less sure, since its starting structures and spins come from semilocal functionals, and a hybrid too can misplace such a shell. At a charge of −1 the extra electrons spread widely from each of the search's usual starting structures that settled in PBEsol, whose conduction band lies too low. So three distorted starting structures were relaxed again at a k-point where that band lies 0.82 eV higher. The lowest structure that kept those electrons localised was relaxed in r²SCAN at the usual k-point, and kept them there too."]}, "run_times": ["HSE06 single point, with a search for lower states, in our DFT code (64 atoms): 235 s on 8 vCPUs (AMD EPYC).", "HSE06 relaxation, with a search for lower states, in our DFT code, 4 runs (64 atoms): 91 to 1,205 s each on 8 vCPUs (AMD EPYC, Intel Xeon).", "HSE06 band edges of the host in our DFT code (16 atoms): 20 s on 16 vCPUs (AMD EPYC).", "HSE06 relaxation of the host's own cell in our DFT code (16 atoms): 105 s on 8 vCPUs (Intel Xeon).", "HSE06 band edges of the host in our DFT code (16 atoms): 64 s on 8 vCPUs (AMD EPYC).", "DD-RSH-CAM single point, with a search for lower states, in our DFT code, 2 runs (64 atoms): 178 to 280 s each on 8 vCPUs (AMD EPYC, Intel Xeon).", "DD-RSH-CAM relaxation, with a search for lower states, in our DFT code, 4 runs (64 atoms): 210 to 2,080 s each on 8 vCPUs (AMD EPYC, Intel Xeon).", "DD-RSH-CAM band edges of the host in our DFT code (16 atoms): 48 s on 16 vCPUs (AMD EPYC).", "DD-RSH-CAM relaxation of the host's own cell in our DFT code (16 atoms): 224 s on 8 vCPUs (Intel Xeon).", "DD-RSH-CAM band edges of the host in our DFT code (16 atoms): 260 s on 8 vCPUs (Intel Xeon).", "HSE06 single point of a reference in our DFT code, 2 runs (2 atoms): 17 to 18 s each on 8 vCPUs (AMD EPYC).", "r²SCAN single point, with a search for lower states, in our DFT code, 3 runs (64 atoms): 50 to 57 s each on 8 vCPUs (AMD EPYC).", "r²SCAN single point of a reference in our DFT code, 2 runs (2 atoms): 3 to 13 s each on 8 vCPUs (AMD EPYC)."]}